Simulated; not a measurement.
{"formula": "Rb2IrNb3O12", "space_group": "R-3m", "property": "orbital make-up of the electronic states", "method": {"name": "r²SCAN, with Löwdin's projections of the states", "program": "our DFT code", "known_error": "In our tests on 61 crystals, our DFT code and VASP agreed within 0.05 eV on a centre and 1 point on a share nine times in ten, but another choice of orbitals often changes a share by 10 to 60% of itself, and typically moves a centre by 0.1 eV, or by 0.3 for an early metal's d and 0.7 for a metal's p."}, "notes": ["Our DFT code projects the states on free atoms' orbitals, made orthogonal by Löwdin's method, and our own script averages over energy, so counts and shares are approximate.", "A shell's centre is the mean energy of the middle 80% of its filled states, over all its element's atoms, and its marks are the means around their 10% and 90% points. Its count includes its share of the bonds, so a formally empty shell has one too.", "What a shell has below the lowest energy that is counted, as in the 2s bands of N, O and F, is left out, so its count can be short.", "Energies are from the Fermi level, and states are counted down to −12 eV, or −17 for Rb 4p. A shell may have gaps between its marks, so its centre is a mean and needn't be a level. Weight in a distant band can pull a mark far out, and the centre too.", "Densities of states are of both spins, and are converged to about 5%, except beside narrow peaks and in dips. Those at the Fermi level are averaged over about 0.1 eV, so beside a steep edge they take in its tail.", "The empty d shell of Rb isn't projected on, though those of Ca, Sr and Ba are. So the other atoms' figures take in part of that weight, and can read up to about a fifth higher than they would beside one of those three.", "The rest of the states lies in shells that aren't named, such as most elements' outer s, or in no orbital, as between the atoms. Most metals' empty p shells aren't projected on, so their neighbours' counts and shares take in part of that weight.", "These states are calculated without spin–orbit coupling, which would split Ir 5d and Rb 4p.", "The remaining notes are on the crystal's structure and ground state.", "Without a U, r²SCAN can turn an insulating oxide or halide with moments into a metal.", "The magnetic orders were compared without spin–orbit coupling, which is strong on Ir, and can change which is lowest.", "r²SCAN can give a metal moments that are too large, or that the real one lacks, and can choose the wrong order."], "caution": "The crystal's structure or ground state is in some doubt; see the notes after the results.", "values": {"filled_shells": {"Rb 4p": {"electrons_per_atom": 6.0, "centre_eV": -9.68, "lower_mark_eV": -9.7, "upper_mark_eV": -9.6}, "Ir 5d": {"electrons_per_atom": 5.8, "centre_eV": -5.77, "lower_mark_eV": -7.4, "upper_mark_eV": -1.1}, "Nb 4d": {"electrons_per_atom": 2.5, "centre_eV": -3.93, "lower_mark_eV": -6.0, "upper_mark_eV": -2.1}, "O 2p": {"electrons_per_atom": 4.8, "centre_eV": -2.75, "lower_mark_eV": -5.8, "upper_mark_eV": -1.0}}, "states_at_the_fermi_level_per_eV_per_atom": 0.32, "mean_states_per_eV_per_atom_in_ranges_from_the_fermi_level": {"−1.5 to 0 eV": 0.62, "−0.3 to 0 eV": 0.36, "0 to 0.3 eV": 0.18, "0 to 1.5 eV": 0.15}, "shares_at_the_fermi_level_percent": {"O 2p": 66, "Ir 5d": 30, "Nb 4d": 2, "the rest": 2}, "states_at_the_fermi_level_per_eV_per_atom_of_its_element": {"Ir 5d": 1.73, "Nb 4d": 0.036, "O 2p": 0.31}}, "structure": {"cell": {"a": 7.379, "c": 17.891}, "sites": [["Rb", "6c", 0, 0, 0.3826], ["Ir", "3a", 0, 0, 0], ["Nb", "9d", 0.5, 0, 0.5], ["O", "18h", 0.1209, 0.8791, 0.94], ["O", "18h", 0.1254, 0.8746, 0.1884]], "relaxed_in": "r²SCAN", "starting_structure": "a calculated one from the Alexandria database"}, "ground_state": {"method": "r²SCAN", "program": "our DFT code", "energy_above_hull_meV_per_atom": 40, "magnetic_order": "ferromagnetic"}, "notes_on_the_results": {"notes": ["Within 1.5 eV of the Fermi level the density of states, per eV and atom and averaged over about 0.1 eV, is highest (1.24) at the lower end of that range. Within 1.5 eV of the Fermi level it is lowest (0.000) at the upper end of that range.", "The remaining notes are on the crystal's structure and ground state.", "The Ir ions lie on a symmetry axis and, by a rough count from the net moment, may have their d level partly filled. Uniform strains that split it led to no clearly lower state, but no run started from a Jahn–Teller distortion that alternates from ion to ion. So r²SCAN could have missed a gap that needs such a distortion, or an order of the orbitals or charges.", "The ground state's Fermi level lies about 0.2 eV below a gap of about 0.4 eV, with 1 hole between them for every 18 atoms.", "Spin–orbit coupling takes the ground state's density of states at the Fermi level from 0.32 to 0.16 per eV per atom."]}, "run_times": {"this_property": ["Our DFT code, r²SCAN single point with density of states (18 atoms, 6×6×6 k-mesh, 11×11×11 k-mesh for the density of states, spin-polarised): 82 s on 16 vCPUs (Intel Xeon)."]}}